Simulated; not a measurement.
{"formula": "CoGaAlO4", "space_group": "P4_122", "property": "band gap", "method": {"name": "HSE06, without phonons or spin–orbit coupling", "program": "dft", "known_error": "In our tests on 44 magnetic insulators of 3d metals, HSE06 missed the measured gap, mostly an edge of absorption, by 0.7 eV on average, and was usually too wide."}, "notes": ["Whether the gap is direct is judged in the zone of the magnetic cell, which is twice as large as the crystal's primitive cell and folds its bands.", "Excitations within a partly filled d shell can absorb light far below this gap.", "The remaining notes are on the crystal's structure and ground state.", "r²SCAN+U can choose the wrong magnetic order, or give one to a crystal that really has none."], "structure": {"cell": {"a": 5.825, "c": 8.151}, "sites": [["Co", "4a", 0, 0.2412, 0], ["Ga", "4b", 0.5, 0.2422, 0], ["Al", "4c", 0.2572, 0.2572, 0.375], ["O", "8d", 0.0007, 0.2636, 0.7445], ["O", "8d", 0.2622, 0.4924, 0.9926]], "relaxed_in": "r²SCAN+U (U = 2.3 eV on Co)", "starting_structure": "a calculated one from the Open Quantum Materials Database"}, "values": {"band_gap_eV": 4.04, "gap_type": "direct", "least_direct_gap_eV": 4.04, "sizes_of_the_largest_moments_within_atomic_spheres_μB": {"Co": 2.61}}, "ground_state": {"method": "r²SCAN+U", "program": "dft", "energy_above_hull_meV_per_atom": 65, "band_gap_eV": 3.23, "magnetic_order": "antiferromagnetic"}, "notes_on_the_results": {"notes": ["The remaining notes are on the crystal's structure and ground state.", "Another structure of this formula, one from OQMD in space group P4_122 too but with its atoms arranged differently, lies 59 meV per atom below the crystal."]}, "run_times": {"this_property": ["HSE06 single point with band energies (56 atoms, 8 k-points, bands at 2 k-points, spin-polarised): 47 s on 32 vCPUs (AMD EPYC)."]}}